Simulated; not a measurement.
{"formula": "CsLiBaP2O7", "space_group": "P2_1/c", "property": "band gap under pressure", "method": {"name": "r²SCAN, from cells of slightly less and more volume with the shape and atoms relaxed, at 0 K", "program": "dft", "known_error": "In our tests of r²SCAN on nine mostly stiff crystals without moments, the gap's dE/d ln V was on average 1.0 eV from the measured one and its dE/dP 7 meV per GPa, though a soft crystal's error per GPa can be many times that."}, "notes": ["The remaining notes are on the crystal's structure and ground state.", "The gap in r²SCAN is typically 20 to 30% too narrow, by our tests."], "values": {"gap_slope_with_pressure_meV_per_GPa": 109, "gap_slope_with_log_volume_eV": -4.0, "least_direct_gap_slope_with_log_volume_eV": -4.0, "hydrostatic_bulk_modulus_GPa": 36.6}, "structure": {"cell": {"a": 7.106, "b": 10.838, "c": 10.732, "beta": 105.66}, "sites": [["Cs", "4e", 0.2467, 0.1727, 0.0042], ["Li", "4e", 0.3362, 0.7413, 0.6414], ["Ba", "4e", 0.195, 0.5577, 0.8781], ["P", "4e", 0.1632, 0.6351, 0.3374], ["P", "4e", 0.3774, 0.0155, 0.6974], ["O", "4e", 0.004, 0.0494, 0.1617], ["O", "4e", 0.1234, 0.7212, 0.221], ["O", "4e", 0.1803, 0.0576, 0.612], ["O", "4e", 0.2428, 0.705, 0.4632], ["O", "4e", 0.346, 0.5451, 0.3287], ["O", "4e", 0.4647, 0.586, 0.1304], ["O", "4e", 0.4804, 0.6204, 0.7565]], "relaxed_in": "r²SCAN", "starting_structure": "a measured one from the Crystallography Open Database"}, "ground_state": {"method": "r²SCAN", "program": "dft", "energy_above_hull_meV_per_atom": 0, "band_gap_eV": 5.66, "magnetic_order": "none"}, "notes_on_the_results": {"notes": ["With 2% less and more volume (steps of 0.02 in ln V), and the shape and atoms relaxed, the pressure changes by +0.77 and −0.70 GPa, which is a bulk modulus of 36.6 GPa. Each 1% of volume changes a by 0.32%, b by 0.40% and c by 0.31%, and the angles too.", "The r²SCAN gap changes by +81 meV when squeezed and by −79 meV when stretched, so dE/d ln V is −4.00 eV and dE/dP is 109.2 meV per GPa.", "The gap stays direct, so the least direct gap has nearly the same slope."]}, "run_times": {"this_property": ["r²SCAN relaxation in a fixed cell, 7 runs (48 atoms, 48 k-points): from 55 s (5 steps) to 1.8 min (8 steps) on 16 vCPUs (Intel Xeon), summing to 9.6 min.", "r²SCAN single point with band energies, 3 runs (48 atoms, 16 k-points, bands at 22 k-points): 22 to 29 s each on 16 vCPUs (Intel Xeon), summing to 75 s.", "Together these used 2.9 vCPU-hours."]}}